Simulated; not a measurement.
{"formula": "Na3RuH7", "space_group": "P4_2/mnm", "property": "phonon spectrum", "method": {"name": "harmonic phonons by finite displacements in r²SCAN", "program": "The DFT code for the forces and phonopy 4.13 for the interpolation, with our own scripts for the force constants and sums", "known_error": "In our tests of r²SCAN on insulators without moments, the highest optical frequency at Γ, without any longitudinal shift, was typically 1.3% from the measured one (91 crystals) and the entropy at 298 K 1.2% (62), with nine in ten within about 6 and 4%, but one soft polar mode was 30% too low."}, "notes": ["The force constants are from frozen waves at 9 distinct wavevectors, on a superlattice that is at least 18 Å across.", "The LO–TO splitting is from Born charges and ε∞ found by perturbation theory with r²SCAN.", "The sums over the modes are given whether or not the crystal survives to each temperature, and leave out anharmonicity and thermal expansion.", "An instability between the calculated wavevectors could be missed, as could a weak one to a uniform strain.", "The Debye temperature is that of a Debye spectrum with the same mean frequency, and can lie far from the usual one, which rests on the sound waves.", "The dispersion's lines are in the reciprocal axes of the conventional cell, and run from Γ up to the wave that doubles the primitive cell. A point with * is interpolated, which is least sure for the lowest branches, and can make a real mode imaginary. At ζ = 0 the longitudinal modes have their shift for that direction. Only the lowest and the highest modes are listed, and … stands for the rest.", "The remaining notes are on the crystal's structure and ground state.", "The gap in r²SCAN is typically 20 to 30% too narrow, by our tests."], "values": {"has_imaginary_modes": false, "highest_frequency_cm-1": 2084, "optical_frequencies_at_gamma_cm-1": [28, 62, 62, 73, 86, 86, 88, 92, 95, 95, 97, 97, 100, 118, 118, 121, 125, 125, 125, 128, 129, 139, 143, 143, 143, 143, 152, 156, 159, 159, 163, 171, 171, 182, 182, 188, 194, 195, 196, 196, 198, 220, 226, 226, 256, 315, 327, 327, 340, 378, 381, 381, 391, 489, 494, 494, 494, 630, 630, 630, 630, 638, 642, 642, 643, 680, 680, 683, 687, 702, 702, 710, 712, 757, 764, 764, 783, 784, 784, 784, 784, 808, 808, 808, 822, 855, 856, 856, 856, 870, 874, 874, 883, 974, 974, 976, 977, 1006, 1006, 1009, 1011, 1381, 1381, 1389, 1485, 1715, 1715, 1722, 1727, 1770, 1770, 1792, 1792, 1795, 1797, 1802, 1844, 1903, 1907, 1907, 1917, 1968, 1968, 1970, 1970, 2082, 2083, 2083, 2084], "frequencies_at_zone_boundary_cm-1": {"X": [38, 38, 44, 44, 67, 67, 79, 79, 81, 81, 88, 88, 97, 97, 109, 109, 115, 115, 117, 117, 126, 126, 126, 126, 138, 138, 141, 141, 156, 156, 158, 158, 159, 159, 170, 170, 180, 180, 185, 185, 196, 196, 207, 207, 241, 241, 252, 252, 321, 321, 334, 334, 379, 379, 386, 386, 491, 491, 494, 494, 630, 630, 631, 631, 640, 640, 643, 643, 680, 680, 685, 685, 702, 702, 711, 711, 760, 760, 780, 780, 783, 783, 784, 784, 808, 808, 816, 816, 856, 856, 856, 856, 873, 873, 882, 882, 974, 974, 977, 977, 1006, 1006, 1010, 1010, 1385, 1385, 1465, 1465, 1718, 1718, 1722, 1722, 1770, 1770, 1791, 1791, 1800, 1800, 1831, 1831, 1905, 1905, 1912, 1912, 1968, 1968, 1970, 1970, 2082, 2082, 2084, 2084], "M": [46, 46, 65, 65, 68, 68, 72, 72, 83, 83, 85, 85, 94, 94, 110, 110, 111, 111, 114, 114, 120, 120, 128, 128, 144, 144, 149, 149, 150, 150, 154, 154, 159, 159, 171, 171, 179, 179, 185, 185, 188, 188, 206, 206, 243, 243, 262, 262, 324, 324, 331, 331, 381, 381, 384, 384, 492, 492, 494, 494, 629, 629, 631, 631, 641, 641, 643, 643, 680, 680, 684, 684, 702, 702, 711, 711, 764, 764, 779, 779, 783, 783, 785, 785, 808, 808, 814, 814, 856, 856, 856, 856, 874, 874, 881, 881, 974, 974, 977, 977, 1006, 1006, 1010, 1010, 1377, 1377, 1465, 1465, 1718, 1718, 1723, 1723, 1770, 1770, 1793, 1793, 1800, 1800, 1828, 1828, 1907, 1907, 1911, 1911, 1968, 1968, 1970, 1970, 2083, 2083, 2084, 2084], "Z": [71, 71, 81, 81, 85, 85, 85, 85, 94, 94, 102, 102, 108, 108, 110, 110, 110, 110, 111, 111, 123, 123, 133, 133, 137, 137, 138, 138, 143, 143, 153, 153, 163, 163, 167, 167, 169, 169, 170, 170, 204, 204, 206, 206, 213, 213, 235, 235, 349, 349, 350, 350, 397, 397, 406, 406, 486, 486, 489, 489, 624, 624, 624, 624, 647, 647, 648, 648, 688, 688, 690, 690, 743, 743, 744, 744, 751, 751, 758, 758, 784, 784, 785, 785, 806, 806, 809, 809, 856, 856, 856, 856, 872, 872, 875, 875, 980, 980, 982, 982, 1001, 1001, 1005, 1005, 1377, 1377, 1432, 1432, 1712, 1712, 1722, 1722, 1777, 1777, 1792, 1792, 1799, 1799, 1832, 1832, 1893, 1893, 1899, 1899, 2030, 2030, 2031, 2031, 2059, 2059, 2061, 2061], "A": [72, 72, 78, 78, 83, 83, 84, 84, 100, 100, 103, 103, 103, 103, 107, 107, 108, 108, 118, 118, 119, 119, 133, 133, 137, 137, 140, 140, 145, 145, 146, 146, 155, 155, 170, 170, 173, 173, 175, 175, 207, 207, 209, 209, 212, 212, 231, 231, 347, 347, 353, 353, 398, 398, 404, 404, 486, 486, 489, 489, 623, 623, 625, 625, 647, 647, 648, 648, 688, 688, 689, 689, 744, 744, 744, 744, 750, 750, 759, 759, 784, 784, 786, 786, 806, 806, 808, 808, 856, 856, 856, 856, 872, 872, 875, 875, 980, 980, 982, 982, 1001, 1001, 1005, 1005, 1376, 1376, 1434, 1434, 1713, 1713, 1721, 1721, 1777, 1777, 1792, 1792, 1797, 1797, 1833, 1833, 1893, 1893, 1898, 1898, 2031, 2031, 2031, 2031, 2060, 2060, 2061, 2061], "R": [76, 76, 79, 79, 80, 80, 90, 90, 92, 92, 100, 100, 102, 102, 113, 113, 117, 117, 117, 117, 118, 118, 121, 121, 136, 136, 138, 138, 152, 152, 153, 153, 159, 159, 166, 166, 171, 171, 177, 177, 200, 200, 202, 202, 226, 226, 226, 226, 348, 348, 351, 351, 401, 401, 402, 402, 486, 486, 489, 489, 624, 624, 624, 624, 647, 647, 648, 648, 688, 688, 689, 689, 743, 743, 744, 744, 753, 753, 756, 756, 784, 784, 785, 785, 806, 806, 808, 808, 856, 856, 856, 856, 873, 873, 874, 874, 980, 980, 982, 982, 1001, 1001, 1005, 1005, 1406, 1406, 1407, 1407, 1716, 1716, 1717, 1717, 1774, 1774, 1792, 1792, 1803, 1803, 1830, 1830, 1895, 1895, 1897, 1897, 2031, 2031, 2031, 2031, 2060, 2060, 2061, 2061]}, "dispersion_cm-1": {"(ζ, 0, 0)": {"ζ = 0": [0, 0, 0, 28, 62, 62, 73, 86, 86, 88, 92, 95, 95, 97, 100, 100, 118, 121, 125, 125, 125, "…", 1970, 2082, 2083, 2083, 2084], "ζ = 1/4*": [21, 23, 39, 45, 59, 64, 69, 82, 82, 84, 87, 92, 98, 100, 106, "…", 1970, 2082, 2083, 2084, 2084], "ζ = 1/2": [38, 38, 44, 44, 67, 67, 79, 79, 81, 81, 88, 88, 97, 97, 109, 109, 115, 115, 117, 117, 126, 126, 126, 126, 138, 138, 141, 141, 156, 156, "…", 1912, 1912, 1968, 1968, 1970, 1970, 2083, 2083, 2084, 2084]}, "(ζ, ζ, 0)": {"ζ = 0": [0, 0, 0, 28, 62, 62, 73, 86, 86, 88, 92, 95, 95, 97, 100, 100, 118, 121, 125, 125, 125, "…", 1970, 2082, 2083, 2083, 2084], "ζ = 1/4*": [31, 40, 53, 53, 56, 64, 67, 76, 83, 83, 83, 87, 102, 103, 109, "…", 1970, 2082, 2083, 2084, 2084], "ζ = 1/2": [46, 46, 65, 65, 68, 68, 72, 72, 83, 83, 85, 85, 94, 94, 110, 110, 111, 111, 114, 114, 120, 120, 128, 128, 144, 144, 149, 149, 150, 150, "…", 1911, 1911, 1968, 1968, 1970, 1970, 2083, 2083, 2084, 2084]}, "(0, 0, ζ)": {"ζ = 0": [0, 0, 0, 28, 62, 62, 73, 86, 86, 88, 92, 95, 95, 97, 97, 114, 118, 118, 121, 125, 125, 125, "…", 1970, 1990, 2082, 2083, 2083, 2084], "ζ = 1/4": [44, 44, 50, 72, 76, 80, 82, 82, 87, 93, 93, 98, 98, 100, 107, 115, 117, 117, 121, 121, 124, "…", 1999, 1999, 2010, 2074, 2075, 2075, 2077], "ζ = 1/2": [71, 71, 81, 81, 85, 85, 85, 85, 94, 94, 102, 102, 108, 108, 110, 110, 110, 110, 111, 111, 123, 123, 133, 133, 137, 137, 138, 138, 143, 143, "…", 1899, 1899, 2030, 2030, 2031, 2031, 2059, 2059, 2061, 2061]}}, "density_of_states": {"bin_width_cm-1": 200, "percent_of_modes": [32, 10, 4, 18, 12, 3, 1, 2, 6, 7, 5]}, "mean_frequency_cm-1": 737, "mean_frequency_by_element_cm-1": {"Na": 152, "Ru": 176, "H": 1068}, "debye_temperature_of_the_mean_frequency_K": 1414, "widest_gap_cm-1": 365, "branch_groups": [{"branches": 48, "range_cm-1": [0, 262], "kinetic_energy_percent": {"Na": 73, "Ru": 24}}, {"branches": 4, "range_cm-1": [315, 353], "kinetic_energy_percent": {"H": 91}}, {"branches": 4, "range_cm-1": [378, 409], "kinetic_energy_percent": {"H": 93}}, {"branches": 4, "range_cm-1": [486, 495], "kinetic_energy_percent": {"H": 97}}, {"branches": 4, "range_cm-1": [623, 631], "kinetic_energy_percent": {"H": 98}}, {"branches": 4, "range_cm-1": [638, 648], "kinetic_energy_percent": {"H": 99}}, {"branches": 4, "range_cm-1": [680, 690], "kinetic_energy_percent": {"H": 100}}, {"branches": 12, "range_cm-1": [702, 786], "kinetic_energy_percent": {"H": 99}}, {"branches": 4, "range_cm-1": [806, 822], "kinetic_energy_percent": {"H": 98}}, {"branches": 4, "range_cm-1": [855, 857], "kinetic_energy_percent": {"H": 99}}, {"branches": 4, "range_cm-1": [870, 883], "kinetic_energy_percent": {"H": 98}}, {"branches": 4, "range_cm-1": [974, 982], "kinetic_energy_percent": {"H": 100}}, {"branches": 4, "range_cm-1": [1001, 1011], "kinetic_energy_percent": {"H": 100}}, {"branches": 4, "range_cm-1": [1376, 1485], "kinetic_energy_percent": {"H": 98}}, {"branches": 4, "range_cm-1": [1712, 1727], "kinetic_energy_percent": {"H": 100}}, {"branches": 6, "range_cm-1": [1770, 1809], "kinetic_energy_percent": {"H": 98}}, {"branches": 2, "range_cm-1": [1815, 1844], "kinetic_energy_percent": {"H": 98}}, {"branches": 4, "range_cm-1": [1893, 1917], "kinetic_energy_percent": {"H": 100}}, {"branches": 4, "range_cm-1": [1968, 2032], "kinetic_energy_percent": {"H": 99}}, {"branches": 4, "range_cm-1": [2059, 2084], "kinetic_energy_percent": {"H": 100}}], "zero_point_energy_meV_per_atom": 137.1, "vibrational_free_energy_meV_per_atom": {"50 K": 137, "100 K": 135, "200 K": 127, "298 K": 113, "600 K": 45, "1000 K": -89}, "vibrational_entropy_J_per_K_mol_atoms": {"50 K": 1.6, "100 K": 5.1, "200 K": 11.0, "298 K": 15.8, "600 K": 26.9, "1000 K": 37.3}, "isochoric_heat_capacity_J_per_K_mol_atoms": {"50 K": 3.3, "100 K": 6.8, "200 K": 10.5, "298 K": 13.3, "600 K": 18.6, "1000 K": 21.8}, "isochoric_specific_heat_at_298_K_J_per_g_K": 0.825, "mean_on_site_force_constant_N_per_m": {"Na": 39, "Ru": 647, "H": 87}, "rms_displacement_along_one_axis_at_298_K_Å": {"Na": 0.155, "Ru": 0.097, "H": 0.192}, "rms_displacement_along_one_axis_at_0_K_Å": {"Na": 0.076, "Ru": 0.04, "H": 0.151}, "rms_displacement_by_axis_at_298_K_Å": {"Na": {"c": 0.169, "perpendicular to c": 0.147}, "Ru": {"c": 0.1, "perpendicular to c": 0.095}, "H": {"c": 0.2, "perpendicular to c": 0.188}}}, "structure": {"cell": {"a": 9.477, "c": 5.244}, "sites": [["Na", "4f", 0.1158, 0.1158, 0], ["Na", "8i", 0.2003, 0.4663, 0], ["Ru", "4g", 0.2018, 0.7982, 0], ["H", "4g", 0.3248, 0.6752, 0], ["H", "8i", 0.0688, 0.6747, 0], ["H", "8j", 0.2577, 0.2577, 0.207], ["H", "8j", 0.3955, 0.3955, 0.3027]], "relaxed_in": "r²SCAN", "starting_structure": "a measured one, of the deuterated compound, from the Crystallography Open Database"}, "ground_state": {"method": "r²SCAN", "program": "dft", "energy_above_hull_meV_per_atom": 0, "magnetic_order": "none"}, "notes_on_the_results": {"notes": ["The optical frequencies at Γ are without the shift of the longitudinal modes, which takes none above the highest.", "The zone's boundary is listed only where a wave doubles the cell. The softest mode there has 57% of its kinetic energy on Ru and 39% on Na, and moves the atoms mostly perpendicular to c."]}, "run_times": {"this_property": ["r²SCAN single point (44 atoms, 32 k-points): 19 s on 4 vCPUs (AMD EPYC).", "r²SCAN single point, 129 runs: from 9 s (44 atoms, 32 k-points) to 96 s (176 atoms, 2×2×2 k-mesh) on 16 vCPUs, summing to 58 min.", "r²SCAN DFPT permittivity and Born charges with their ground state (44 atoms, 45 k-points, further k-points of its own for the field's response): 23 s on 16 vCPUs (AMD EPYC).", "phonopy, phonon spectrum and thermal properties from given force constants (44 atoms): 13 s on 4 vCPUs (Intel Xeon).", "phonopy, phonon density of states from given force constants (44 atoms): 3 s on 4 vCPUs (Intel Xeon).", "phonopy, phonon dispersion from given force constants (44 atoms): 3 s on 4 vCPUs (Intel Xeon).", "Together these used 16 vCPU-hours."]}}